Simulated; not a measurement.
{"material": "amorphous La₅₅Y₁₇Ba₁₄Si₁₄ oxynitride with 44% N", "family": "amorphous high-κ oxides", "design": {"base": "La", "second": "Si", "second_percent": 14, "third": "Ba", "third_percent": 14, "fourth": "Y", "fourth_percent": 17, "nitrogen": 44}, "nominal_atomic_percent": {"Ba": 6.28, "La": 24.67, "N": 24.26, "O": 30.88, "Si": 6.28, "Y": 7.62}, "method": "One cell of this glass, which learned potentials quenched from the melt and DFT then relaxed. One cell's values scatter about the glass's. Springs kept the hot anions from pairing. So fast a quench leaves more disorder than a real glass has, and the composition may really crystallise or unmix. VASP then calculated the cells in r²SCAN+rVV10 at one k-point, without spin. A cell counts as relaxed if no force is over 0.15 eV/Å. A learned potential proposes how the ions follow a strain or a field, and directions in which it slides are pinned. That can leave one cell's modulus a fifth too high. The moduli are Voigt's averages, an upper bound. Neighbours are counted within 1.32 times the cation's usual distance to its three nearest anions, and their means are over the cations. The mean bond length averages each kind of bond's median. The formation energy is from the elements' crystals and molecules, whose runs had their own cutoff and k-meshes, with no correction. The electrons' responses are plain r²SCAN's. The spectrum is of independent electrons on a finer mesh, with the empty bands raised by HSE06's shift. Tauc's line is fitted where α is 30,000 to 200,000 per cm, and no gap is given where it ends well below the cells' lowest transitions. The index is at 633 nm, from ε∞ in a finite field, with that spectrum's dispersion.", "check_against_measurements": {"summary": "Against measurements on dense films and bulk glasses of oxides and oxynitrides, this method's mean error, and its root-mean-square error in a change, were: density 1% low and 5% (45 cases); Young's modulus 18% low and 21% (29 cases); index 1% high and 3% (34 cases); dielectric constant κ 3% low and 37% (76 cases); Tauc gap 13% low and 23% (31 cases, and 1 with no value). Over amorphous materials of all sorts, they were 1% high and 2% for 50 bond lengths, and 1% high and 13% for 53 coordination numbers. No formation energy or thermal conductivity was compared.", "properties": {"density": {"bar": "met", "least_change_taken_as_resolved": "12%"}, "Young's modulus": {"bar": "missed, with an error in a change of 21% (23% among films), against a bar of 11% and 64% for predicting no change", "least_change_taken_as_resolved": "26%"}, "refractive index": {"bar": "missed, with an error in a change of 4.1% among films, against a bar of 3.5% and 19% for predicting no change", "least_change_taken_as_resolved": "7%"}, "dielectric constant κ": {"bar": "missed, with an error in a change of 37% (45% among films), against a bar of 15% and 90% for predicting no change", "least_change_taken_as_resolved": "57%"}, "Tauc gap": {"bar": "missed, with an error in a change of 23%, against a bar of 9% and 39% for predicting no change", "least_change_taken_as_resolved": "26%"}, "mean bond length": {"bar": "missed, with an error in a change of 2.7% among films, against a bar of 2% and 22% for predicting no change", "least_change_taken_as_resolved": "4%"}, "mean coordination number": {"bar": "missed, with an error in a change of 13% (15% among films), against a bar of 10% and 69% for predicting no change", "least_change_taken_as_resolved": "17%"}}}, "known_limit": "In the comparison with measurements, five of nine films with much La or Zr had a calculated κ of 1.6 to 1.8 times the measured one, though two of LaLuO₃ had a third too little. So a rise in κ that comes from adding either may not be real.", "atoms_in_the_cell": {"Ba": 7, "La": 25, "N": 24, "O": 31, "Si": 6, "Y": 7}, "density_g_per_cm3": 5.584, "youngs_modulus_gpa": 72.238, "mean_coordination": 5.467, "mean_bond_length_angstrom": 2.437, "formation_energy_ev_per_atom": -2.522, "static_dielectric_constant": 24.273, "refractive_index": 2.303, "tauc_gap_ev": 2.695, "bulk_modulus_gpa": 62.045, "shear_modulus_gpa": 27.657, "electronic_dielectric_constant": 4.926, "hse06_gap_between_levels_at_gamma_ev": 2.325, "failures": [], "structure_from_the_learned_potential": {"cubic_cell_side_angstrom": 12.271, "positions_angstrom": {"Ba": [[6.378, 4.87, 8.218], [8.262, 8.047, 3.781], [2.893, 1.524, 10.715], [7.844, 11.566, 2.426], [7.057, 2.578, 11.376], [7.042, 8.428, 7.576], [3.969, 6.984, 6.044]], "La": [[6.312, 4.626, 4.269], [5.1, 1.416, 2.104], [10.985, 7.912, 8.116], [1.685, 9.774, 6.631], [9.325, 5.822, 10.382], [0.572, 5.485, 10.891], [8.923, 2.859, 2.494], [1.278, 0.998, 7.339], [12.168, 9.154, 3.208], [2.364, 6.835, 1.733], [9.586, 2.394, 8.344], [4.814, 11.599, 7.18], [11.342, 2.367, 4.875], [10.347, 11.278, 5.633], [8.782, 11.268, 8.949], [10.832, 5.936, 1.888], [9.63, 9.318, 0.39], [2.864, 10.71, 1.036], [0.384, 5.986, 4.862], [9.245, 5.523, 6.035], [4.391, 6.548, 10.613], [0.557, 8.794, 11.346], [7.631, 1.158, 5.531], [7.098, 5.82, 0.831], [1.991, 0.284, 3.863]], "N": [[6.375, 11.067, 8.889], [10.059, 10.218, 2.515], [1.558, 11.133, 11.149], [0.455, 11.621, 5.718], [0.652, 9.557, 8.861], [3.185, 2.602, 2.882], [10.97, 11.415, 11.758], [0.397, 1.422, 12.124], [9.269, 1.163, 10.366], [0.088, 7.792, 1.285], [8.179, 11.121, 11.751], [11.312, 7.201, 10.408], [9.176, 0.4, 7.164], [3.69, 8.81, 2.236], [6.478, 9.06, 2.285], [11.036, 4.056, 9.775], [3.949, 5.117, 3.827], [2.662, 11.557, 8.396], [11.377, 5.902, 6.828], [9.409, 1.112, 0.89], [8.782, 6.566, 8.21], [4.03, 11.81, 2.806], [0.952, 11.091, 2.338], [9.551, 0.92, 4.142]], "O": [[7.938, 5.418, 3.006], [11.915, 4.31, 0.396], [3.888, 4.379, 7.076], [1.437, 8.032, 5.093], [0.196, 1.692, 2.965], [10.718, 7.122, 3.952], [6.769, 5.255, 10.821], [8.891, 3.99, 0.302], [5.16, 0.763, 11.994], [9.558, 9.662, 7.25], [8.048, 3.483, 6.566], [4.949, 9.578, 12.178], [6.739, 6.492, 5.631], [5.057, 7.068, 8.557], [2.142, 2.901, 8.564], [4.139, 4.193, 9.757], [0.743, 5.142, 2.731], [4.073, 9.701, 5.977], [9.033, 7.064, 0.497], [5.425, 3.974, 1.814], [1.989, 5.436, 8.743], [1.097, 3.752, 5.728], [10.383, 4.133, 3.909], [0.256, 0.123, 9.514], [6.398, 11.398, 5.065], [5.115, 7.094, 0.627], [3.249, 1.226, 5.943], [2.941, 4.57, 1.067], [2.271, 7.132, 11.524], [6.859, 2.273, 3.54], [11.543, 2.365, 7.245]], "Si": [[3.088, 4.234, 8.517], [3.864, 4.144, 2.394], [0.152, 12.234, 11.252], [9.401, 0.086, 11.756], [5.142, 8.633, 1.3], [1.384, 11.004, 9.406]], "Y": [[4.926, 10.097, 3.862], [0.139, 4.275, 7.873], [10.716, 2.73, 11.653], [1.107, 3.214, 1.678], [11.347, 0.022, 1.844], [3.084, 3.314, 5.203], [6.032, 11.138, 11.11]]}}, "structure_relaxed_by_dft": {"cubic_cell_side_angstrom": 12.167, "positions_angstrom": {"Ba": [[6.436, 5.001, 8.08], [8.181, 8.161, 3.891], [2.847, 1.553, 10.674], [7.736, 11.445, 2.358], [6.704, 2.786, 11.236], [6.958, 8.527, 7.45], [3.912, 6.926, 6.016]], "La": [[6.254, 4.613, 4.287], [5.1, 1.35, 2.07], [10.907, 7.821, 8.031], [1.69, 9.652, 6.614], [9.228, 5.844, 10.346], [0.563, 5.445, 10.935], [8.765, 2.856, 2.486], [1.237, 0.998, 7.262], [12.09, 9.071, 3.206], [2.383, 6.744, 1.746], [9.44, 2.459, 8.266], [4.692, 11.583, 7.163], [11.168, 2.323, 4.916], [10.256, 11.122, 5.509], [8.815, 11.198, 8.85], [10.669, 5.881, 1.945], [9.484, 9.234, 0.398], [2.895, 10.648, 1.015], [0.438, 5.851, 4.828], [9.233, 5.528, 5.866], [4.295, 6.49, 10.468], [0.506, 8.781, 11.322], [7.557, 1.018, 5.466], [6.983, 5.914, 0.92], [1.995, 0.256, 3.832]], "N": [[6.393, 11.083, 8.736], [9.985, 10.122, 2.532], [1.535, 11.11, 11.094], [0.494, 11.466, 5.652], [0.654, 9.518, 8.808], [3.164, 2.518, 2.777], [10.82, 11.354, 11.619], [0.343, 1.456, 12.063], [9.101, 1.198, 10.261], [0.072, 7.689, 1.359], [8.061, 11.024, 11.639], [11.23, 7.167, 10.343], [9.194, 0.427, 7.064], [3.676, 8.751, 2.207], [6.5, 8.74, 2.114], [10.923, 4.053, 9.733], [3.909, 5.061, 3.669], [2.675, 11.514, 8.382], [11.326, 5.757, 6.778], [9.276, 1.105, 0.897], [8.731, 6.619, 8.149], [4.102, 11.659, 2.866], [0.962, 10.986, 2.283], [9.398, 0.915, 4.049]], "O": [[7.91, 5.403, 3.055], [11.685, 4.273, 0.465], [3.927, 4.338, 6.971], [1.454, 7.913, 5.082], [0.164, 1.645, 3.012], [10.589, 7.044, 4.067], [6.654, 5.427, 10.76], [8.693, 3.994, 0.298], [5.031, 0.688, 11.876], [9.514, 9.58, 7.102], [7.977, 3.461, 6.371], [4.913, 9.424, 11.991], [6.594, 6.488, 5.624], [4.97, 7.101, 8.422], [2.203, 2.841, 8.477], [4.339, 3.982, 9.617], [0.74, 5.049, 2.718], [4.061, 9.681, 5.916], [8.981, 7.003, 0.482], [5.394, 3.873, 1.637], [2.17, 5.356, 8.829], [1.148, 3.591, 5.697], [10.297, 4.096, 3.912], [0.254, 0.177, 9.433], [6.766, 10.875, 4.839], [4.88, 6.937, 0.611], [3.301, 1.197, 5.904], [2.868, 4.465, 0.945], [2.202, 7.134, 11.452], [6.731, 2.257, 3.589], [11.452, 2.392, 7.275]], "Si": [[3.209, 4.129, 8.45], [3.84, 4.054, 2.257], [0.111, 0.012, 11.166], [9.242, 0.12, 11.644], [5.073, 8.488, 1.219], [1.385, 10.949, 9.365]], "Y": [[4.952, 9.896, 3.841], [0.197, 4.229, 7.93], [10.504, 2.74, 11.578], [1.047, 3.128, 1.662], [11.22, 0.031, 1.846], [3.123, 3.25, 5.118], [5.958, 11.043, 10.942]]}}, "run_times": ["melt and quench on the learned potential PET-MAD-S 1.6 (with VASP's single points, to correct its pressure), 6 runs (96 to 103 atoms): 5,694 to 10,127 s each on 4 vCPUs (AMD EPYC, Intel Xeon).", "r²SCAN+rVV10 relaxation in VASP, 6 runs (96 to 103 atoms): 835 to 2,239 s each on 16 vCPUs (AMD EPYC, Intel Xeon).", "r²SCAN response to a field in VASP, 4 runs (96 to 100 atoms): 2,710 to 8,497 s each on 16 vCPUs (AMD EPYC, Intel Xeon).", "r²SCAN+rVV10 force constants in VASP, 4 runs (96 to 100 atoms): 939 to 2,131 s each on 16 vCPUs (AMD EPYC, Intel Xeon).", "r²SCAN+rVV10 elastic constants in VASP, 6 runs (96 to 103 atoms): 1,386 to 2,981 s each on 16 vCPUs (AMD EPYC, Intel Xeon).", "HSE06 levels in VASP, 4 runs (96 to 100 atoms): 448 to 602 s each on 16 vCPUs (AMD EPYC, Intel Xeon).", "r²SCAN optical spectrum in VASP, 4 runs (96 to 100 atoms): 1,304 to 3,119 s each on 16 vCPUs (AMD EPYC, Intel Xeon)."]}